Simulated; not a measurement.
{"material": "amorphous Zr₅₀Ti₃₉La₁₁ oxide", "nominal_atomic_percent": {"La": 3.74, "O": 66.04, "Ti": 13.24, "Zr": 16.98}, "how_its_cells_were_made": "The learned potential PET-MAD-S 1.6 cooled 6 melts of about 100 atoms (starting temperature 3400 to 3900 K) at 75 to 250 K/ps, with its pressure corrected to DFT's, to 45% of their starting temperature, and then to 300 K in a few ps. VASP, in r²SCAN+rVV10 without spin, then relaxed each glass's atoms and volume at 0 K. Springs kept the hot anions from pairing. So fast a quench leaves more disorder than a real glass has, and the composition may really crystallise or unmix.", "cell": "Number 1 of 6. One cell's values scatter about the glass's.", "atoms_in_the_cell": {"La": 4, "O": 66, "Ti": 13, "Zr": 17}, "structure": {"method": "A learned potential's quench, last relaxed in r²SCAN+rVV10 by our DFT code.", "cubic_cell_side_angstrom": 10.736, "positions_angstrom": {"La": [[0.44, 10.12, 4.8], [7.15, 9.42, 1.03], [6.41, 0.64, 8.53], [9.75, 2.09, 10.54]], "O": [[7.2, 8.79, 3.63], [1.06, 5.74, 3.06], [5.67, 5.1, 10.36], [8.21, 2.04, 8.92], [0.37, 3.8, 6.25], [3.98, 7.09, 9.87], [5.09, 9.64, 5.01], [10.27, 8.47, 7.8], [6.59, 3.4, 4.24], [2.73, 10.47, 3.88], [8.42, 4.34, 10.17], [4.81, 8.65, 2.46], [7.79, 6.39, 3.71], [1.42, 6.41, 6.38], [1.87, 8.28, 8.78], [2.94, 2.45, 10.56], [4.32, 0.94, 1.86], [2.88, 7.0, 1.9], [6.08, 1.13, 6.12], [7.04, 5.62, 8.3], [9.8, 8.11, 4.51], [8.41, 3.86, 6.77], [2.81, 5.05, 0.59], [3.68, 4.34, 9.05], [1.4, 1.85, 4.72], [4.69, 4.9, 6.51], [2.98, 7.88, 4.49], [5.7, 2.44, 0.24], [1.64, 0.57, 1.55], [9.21, 5.54, 1.65], [1.67, 3.37, 2.48], [4.17, 3.58, 2.04], [2.66, 10.7, 9.02], [0.01, 10.6, 10.0], [6.62, 7.25, 1.12], [6.93, 0.64, 2.87], [9.7, 2.88, 3.56], [6.01, 7.9, 8.27], [4.68, 9.97, 7.39], [9.69, 0.48, 1.7], [0.21, 0.86, 6.99], [7.91, 2.7, 1.89], [4.3, 5.75, 3.51], [3.31, 2.05, 6.65], [0.35, 3.92, 0.03], [3.96, 7.34, 7.17], [1.17, 2.78, 8.52], [0.47, 7.25, 0.62], [4.99, 10.13, 10.21], [9.75, 5.23, 4.57], [7.8, 9.59, 9.37], [10.05, 5.76, 8.22], [4.4, 1.89, 4.25], [8.92, 0.38, 4.55], [1.42, 5.86, 9.43], [9.36, 8.62, 1.65], [8.5, 6.95, 10.14], [2.62, 4.42, 4.68], [7.37, 9.07, 6.3], [5.76, 7.1, 5.2], [6.58, 4.9, 2.03], [2.08, 9.95, 6.45], [8.51, 6.7, 6.48], [5.98, 3.08, 7.91], [2.49, 9.08, 0.48], [0.98, 8.76, 2.83]], "Ti": [[0.82, 6.99, 7.91], [8.8, 1.36, 2.96], [7.57, 3.78, 8.42], [7.24, 5.62, 0.44], [4.43, 3.7, 0.09], [5.46, 8.38, 6.43], [9.62, 5.1, 6.47], [8.1, 7.7, 4.98], [1.95, 3.87, 9.7], [1.35, 2.27, 6.7], [3.05, 8.71, 2.95], [2.82, 5.08, 2.48], [2.41, 7.0, 0.14]], "Zr": [[8.2, 4.38, 3.26], [10.25, 7.1, 2.74], [3.25, 0.39, 0.22], [0.67, 3.95, 4.18], [2.71, 1.71, 2.97], [6.93, 10.52, 4.75], [3.69, 0.19, 5.73], [5.04, 5.82, 8.41], [8.11, 7.81, 8.38], [0.35, 9.59, 1.04], [0.85, 10.1, 8.26], [5.2, 3.02, 5.85], [3.87, 8.91, 8.93], [10.15, 5.68, 10.4], [5.81, 2.4, 2.39], [3.38, 6.13, 5.44], [5.85, 6.97, 3.04]]}}, "density": {"method": "The volume that VASP's r²SCAN+rVV10 gave after the learned potential's quench.", "known_error": "It was 4% from the measured density (root mean square) in 45 oxide glasses and dense films.", "g_per_cm3": 5.08}, "thermal_conductivity": {"method": "Calculated by the harmonic theory of Allen and Feldman, in r²SCAN+rVV10 without spin, by our plane-wave PAW DFT code. That relaxed the cell's atoms again at its volume, to 0.003 eV/Å, and found its force constants by perturbation theory, at 500 eV and Γ. They were interpolated to 4×4×4 wavevectors, with the long-ranged forces of the Born charges. A mode's diffusivity sums its couplings to the others by the heat flux, and we gave that sum's delta function a Gaussian's standard deviation of 1.2 meV, which is four spacings of the lower half of the modes. The modes have Bose–Einstein statistics, and the structure is frozen at every temperature. Anharmonicity, the long free paths of sound waves, any electrons' heat and a film's interfaces are left out.", "known_error": "It usually reads low, and it failed its check on films. For about 55 bulk oxide glasses at room temperature, it gave a median 0.8 of the measured value, and 0.65 to 1.1 for eight in ten. About a quarter of those were measured as diffusivities, which we multiplied by our own heat capacities. For 19 oxide and nitride films the median was 0.8 too, but that range was 0.5 to 1.6, and it predicted the changes between one laboratory's films no better than assuming none. In–Zn and In–Ga–Zn oxides read 0.45 to 0.75, and no oxide of Hf or Zr could be checked. Other temperatures are nearly unchecked, and the cold values can be much lower still, as Si₃N₄'s was at 100 K.", "at_300_k_w_per_m_k": 0.97, "along_x_y_and_z_at_300_k_w_per_m_k": [0.952, 1.01, 0.947], "by_temperature_w_per_m_k": {"100 K": 0.437, "150 K": 0.639, "200 K": 0.789, "250 K": 0.895, "300 K": 0.97, "400 K": 1.06, "500 K": 1.11, "600 K": 1.14}}, "dielectric_response": {"method": "Perturbation theory in r²SCAN+rVV10 by our DFT code, on a shifted 2×2×2 mesh, with the ions' part from the harmonic modes at Γ. One soft mode can dominate that part in a cell.", "known_error": "These weren't themselves checked against measurements. In 356 oxide cells both constants were a median 2% above those of a method in VASP, whose static constant erred by about 25% against measured oxides. That one was 1.6 to 1.8 times too high for five of nine films with much La or Zr, and only 0.4 to 0.6 of the four highest measured constants, those of Nb₂O₅, SrTa₂O₆, LaLuO₃ and a bismuth borate.", "electronic_dielectric_constant": 4.93, "static_dielectric_constant": 29.5, "mean_born_charges_e": {"La": 4.52, "O": -2.59, "Ti": 4.86, "Zr": 5.28}}, "notes_on_the_results": {"remarks": ["1 of the 6 melts showed Bragg peaks at first, and ended amorphous only when cooled again, faster."]}, "run_times": ["r²SCAN+rVV10 relaxation, perturbation theory with a field and Allen–Feldman sums in our DFT code (100 atoms): 615 s on 16 vCPUs (AMD EPYC)."]}